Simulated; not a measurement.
{"formula": "Tl2AgZnBr5", "space_group": "Cmc2_1", "property": "relaxed structure and formation energy", "method": {"name": "r²SCAN+rVV10", "program": "our DFT code"}, "notes": ["The values with spin–orbit coupling rest on a further run, with no atom moved. All the others leave it out. In our tests on six compounds, our DFT code and VASP differed by 0.01 eV per atom on average in the coupling's effect on the formation energy.", "The hull is built from a list of measured and predicted phases of these elements, in the same method. Most of those were relaxed by a learned potential and then loosely by DFT, which in a few left the potential's cell as it was.", "In our tests the cohesive energies of 22 transition metals missed by 0.4 eV per atom on average, and a compound carries its elements' errors in proportion.", "Without spin–orbit coupling, which lowers free atoms of Tl, Pb, Bi and Po, the cohesive energy is too high.", "A label such as Tl1 counts that element's sites, in the structure's order.", "The formation energy is relative to hcp Tl, fcc Ag, hcp Zn and solid Br₂.", "Our list of phases has no other structure of this formula, so none was compared.", "r²SCAN+rVV10 puts Cu's and Ag's filled d levels too high, so such a compound's gap is typically 1 to 2 eV too narrow, and can close.", "With spin–orbit coupling a gap in r²SCAN+rVV10 is usually too narrow, so it needn't be nearer the real one than the gap without."], "values": {"formation_energy_eV_per_atom": -0.857, "energy_above_hull_meV_per_atom": 16, "cohesive_energy_eV_per_atom": 2.74, "band_gap_eV": 2.51, "gap_is_direct": false, "least_direct_gap_eV": 2.65, "density_g_per_cm3": 6.13, "volume_Å3_per_atom": 29.53, "magnetic_order": "none", "formation_energy_with_spin_orbit_eV_per_atom": -0.817, "band_gap_with_spin_orbit_eV": 2.35, "least_direct_gap_with_spin_orbit_eV": 2.58, "dimensions_of_bonding": 3, "is_polar": true, "nearest_neighbours_Å": {"Zn–Br": 2.39, "Ag–Br": 2.72, "Tl–Br": 3.17}, "neighbours": {"Tl1": "7 Br at 3.24 to 3.61 Å [2 more Br at 4.31 to 4.36 Å]", "Tl2": "7 Br at 3.17 to 3.52 Å [1 more Br at 3.97 Å]", "Ag": "6 Br (5 at 2.72 to 2.92 and 1 at 3.48 Å) [AgBr₆ octahedron, uneven bonds, angles 76 to 102°]", "Zn": "4 Br (1 at 2.39, 1 at 2.43 and 2 at 2.47 Å) [ZnBr₄ tetrahedron]", "Br1": "2 Zn at 2.47 Å (112° apart) and 1 Ag at 3.48 Å", "Br2": "2 Ag at 2.77 Å (95° apart) and 3 Tl (1 at 3.22 and 2 at 3.24 Å)", "Br3": "1 Zn at 2.43 Å, 2 Ag at 2.92 Å and 3 Tl (2 at 3.52 and 1 at 3.61 Å)", "Br4": "1 Ag at 2.72 Å and 4 Tl (2 at 3.17 and 2 at 3.25 Å)", "Br5": "1 Zn at 2.39 Å and 4 Tl (2 at 3.33 and 2 at 3.45 Å)"}, "shortest_distances_of_other_pairs_Å": {"Ag–Zn": 3.9}, "lowest_mixture_of_other_formulas": [{"formula": "Tl2ZnBr4", "space_group": "P2_1/m", "share_of_atoms": 0.778, "formation_energy_eV_per_atom": -0.998, "structure_is_by_analogy": true}, {"formula": "AgBr", "space_group": "Fm-3m", "share_of_atoms": 0.222, "formation_energy_eV_per_atom": -0.436, "structure_is_from": "the Materials Project"}], "energy_above_that_mixture_meV_per_atom": 16}, "structure": {"cell": {"a": 4.09, "b": 19.256, "c": 13.5}, "sites": [["Tl", "4a", 0, 0.1311, 0], ["Tl", "4a", 0, 0.1309, 0.3658], ["Ag", "4a", 0, 0.223, 0.7087], ["Zn", "4a", 0, 0.4349, 0.1091], ["Br", "4a", 0, 0.0424, 0.7069], ["Br", "4a", 0, 0.2976, 0.3437], ["Br", "4a", 0, 0.3131, 0.0629], ["Br", "4a", 0, 0.3636, 0.6866], ["Br", "4a", 0, 0.4982, 0.9571]], "relaxed_in": "r²SCAN+rVV10", "before_relaxation": {"source": "a calculated one from the Alexandria database", "space_group": "Cmc2_1", "cell": {"a": 4.137, "b": 20.879, "c": 13.593}, "sites": [["Tl", "4a", 0, 0.1213, 0], ["Tl", "4a", 0, 0.1367, 0.3685], ["Ag", "4a", 0, 0.2207, 0.7211], ["Zn", "4a", 0, 0.4354, 0.1156], ["Br", "4a", 0, 0.0383, 0.7121], ["Br", "4a", 0, 0.2942, 0.3595], ["Br", "4a", 0, 0.3212, 0.0789], ["Br", "4a", 0, 0.3509, 0.6864], ["Br", "4a", 0, 0.4921, 0.9612]]}}, "notes_on_the_results": {"notes": ["DFT reaches this structure both by itself and after a learned potential has taken the relaxation's first steps. No distortion of lower symmetry was looked for, except any that an order of spins or orbitals brings, so the crystal may be unstable against one.", "Through its 7 Br, Tl1 shares faces with 2 Tl, edges with 4 Tl and 3 Ag, and corners with 4 Tl, 2 Ag and 3 Zn. Through its 7 Br, Tl2 shares faces with 2 Tl, edges with 4 Tl, 3 Ag and 2 Zn, and corners with 4 Tl and 2 Ag. Through its 6 Br, Ag shares edges with 6 Tl, 2 Ag and 2 Zn, and corners with 4 Tl. Through its 4 Br, Zn shares edges with 2 Tl and 2 Ag, and corners with 3 Tl and 2 Zn (Zn–Br–Zn 112°).", "No moments survive from a start with parallel spins.", "The band gap is indirect, from a point near k = (0.12, 0.02, 0) to the zone-boundary point k = (0, 1, 0). The least direct gap lies at a point near k = (0.03, 1, 0). Here k is in the reciprocal axes of the conventional cell."], "on_the_method": {"known_error": "On compounds with a large volume per atom in our tests, it missed measured formation enthalpies by 0.06 eV per atom and volumes by 1.7% on average. Its competing phases and elements may have used any of our builds. Put on one zero, their energies agreed within 0.13 meV per atom in nine of ten, but about one magnetic run in fifty ended in another state."}}, "run_times": {"relaxation_and_ground_state": ["The learned potential PET-MAD, first guess at the structure, which DFT may not use (18 atoms): 12 s on 4 vCPUs (AMD EPYC).", "Our DFT code, r²SCAN+rVV10 single point, 3 runs (18 atoms): from 20 s (10 k-points) to 61 s (20 k-points, spin-polarised) on 4 vCPUs (Intel Xeon), summing to 2.3 min.", "Our DFT code, r²SCAN+rVV10 relaxation, 2 runs (18 atoms): 11 s (80 k-points, 2 steps) and 46 s (20 k-points, 9 steps) on 16 vCPUs.", "Our DFT code, r²SCAN+rVV10 relaxation, 2 runs (18 atoms, 10 k-points): 25 s (2 steps) and 56 s (8 steps) on 4 vCPUs (Intel Xeon).", "Our DFT code, r²SCAN+rVV10 single point with band energies, 5 runs (18 atoms, 20 k-points): from 12 s (bands at 14 k-points) to 40 s (bands at 55 k-points) on 16 vCPUs (Intel Xeon), summing to 1.8 min.", "Our DFT code, r²SCAN+rVV10+SOC single point with band energies, 2 runs (18 atoms, 10 k-points): 23 s (bands at 13 k-points) and 72 s (with a search for the band edges over many further k-points) on 16 vCPUs (Intel Xeon).", "Together these used 84 vCPU-minutes."]}}